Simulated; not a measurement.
{"formula": "In3SbS2", "space_group": "Pmn2_1", "property": "orbital make-up of the electronic states", "method": {"name": "r²SCAN+rVV10, with Löwdin's projections of the states", "program": "our DFT code", "known_error": "In our tests on 61 crystals, our DFT code and VASP agreed within 0.05 eV on a centre and 1 point on a share nine times in ten, but another choice of orbitals often changes a share by 10 to 60% of itself, and typically moves a centre by 0.1 eV, or by 0.3 for an early metal's d and 0.7 for a metal's p."}, "notes": ["Our DFT code projects the states on free atoms' orbitals, made orthogonal by Löwdin's method, and our own script averages over energy, so counts and shares are approximate.", "A shell's centre is the mean energy of the middle 80% of its filled states, over all its element's atoms, and its marks are the means around their 10% and 90% points. Its count includes its share of the bonds, so a formally empty shell has one too.", "Energies are from the Fermi level, and states are counted down to −17 eV. A shell may have gaps between its marks, so its centre is a mean and needn't be a level. Weight in a distant band can pull a mark far out, and the centre too.", "Densities of states are of both spins, and are converged to about 5%, except beside narrow peaks and in dips. Those at the Fermi level are averaged over about 0.1 eV, so beside a steep edge they take in its tail.", "The rest of the states lies in shells that aren't named, such as most elements' outer s, or in no orbital, as between the atoms.", "These states are calculated without spin–orbit coupling, which would split In 5p and Sb 5p."], "values": {"filled_shells": {"In 5s": {"electrons_per_atom": 1.3, "centre_eV": -4.94, "lower_mark_eV": -9.3, "upper_mark_eV": -0.7}, "In 5p": {"electrons_per_atom": 1.5, "centre_eV": null, "lower_mark_eV": null, "upper_mark_eV": -1.4}, "Sb 5s": {"electrons_per_atom": 1.5, "centre_eV": -9.49, "lower_mark_eV": -10.9, "upper_mark_eV": -4.3}, "Sb 5p": {"electrons_per_atom": 3.4, "centre_eV": -3.22, "lower_mark_eV": -6.5, "upper_mark_eV": -0.9}, "S 3p": {"electrons_per_atom": 4.6, "centre_eV": -3.84, "lower_mark_eV": -6.4, "upper_mark_eV": -2.0}}, "states_at_the_fermi_level_per_eV_per_atom": 0.31, "mean_states_per_eV_per_atom_in_ranges_from_the_fermi_level": {"−1.5 to 0 eV": 0.27, "−0.3 to 0 eV": 0.31, "0 to 0.3 eV": 0.27, "0 to 1.5 eV": 0.32}, "shares_at_the_fermi_level_percent": {"In 5s": 37, "S 3p": 23, "In 5p": 19, "Sb 5p": 14, "Sb 5s": 2, "the rest": 4}, "states_at_the_fermi_level_per_eV_per_atom_of_its_element": {"In 5s": 0.23, "In 5p": 0.12, "Sb 5s": 0.044, "Sb 5p": 0.26, "S 3p": 0.21}}, "structure": {"cell": {"a": 4.13, "b": 17.005, "c": 4.192}, "sites": [["In", "2a", 0, 0.0777, 0], ["In", "2a", 0, 0.4223, 0.0525], ["In", "2a", 0, 0.7422, 0.0868], ["Sb", "2a", 0, 0.2458, 0.091], ["S", "2a", 0, 0.5788, 0.0844], ["S", "2a", 0, 0.9282, 0.0879]], "relaxed_in": "r²SCAN+rVV10", "starting_structure": "a calculated one from the Alexandria database"}, "ground_state": {"method": "r²SCAN+rVV10", "program": "our DFT code", "energy_above_hull_meV_per_atom": 101, "magnetic_order": "none"}, "notes_on_the_results": {"notes": ["Part of In 5p lies far down, among the s bands, which pull its lower mark down to −13.3 eV, and can pull its centre too, which comes out at −5.57 eV, so neither is given as a value.", "Within 1.5 eV of the Fermi level the density of states, per eV and atom and averaged over about 0.1 eV, is highest (0.51) at +1.30 eV. Within 1.5 eV of the Fermi level it is lowest (0.22) at +0.35 eV."]}, "run_times": {"this_property": ["Our DFT code, r²SCAN+rVV10 single point with density of states (12 atoms, 243 k-points, 1,024-point k-mesh for the density of states): 64 s on 16 vCPUs (AMD EPYC)."]}}